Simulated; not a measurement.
{"formula": "ZrTi4Cu", "space_group": "P4/mmm", "property": "plasma frequency and Fermi velocity", "method": {"name": "r²SCAN", "program": "The DFT code and BoltzTraP2 26.3.1", "known_error": "In our tests on 28 metals, its plasma frequencies missed the measured ones by 13% in the median and were mostly too high, most of all in the magnets Fe and FeSn, at 1.7 and 2.6 times the measured."}, "notes": ["BoltzTraP2 interpolated the bands from 1224 irreducible k-points. The sums over the Fermi surface are at 300 K, without spin–orbit coupling. The plasma frequency is Drude's, unscreened. All electrons are taken to have one mean free path λ, which isn't calculated. Correlations that make electrons heavier are left out."], "structure": {"cell": {"a": 2.934, "c": 12.011}, "sites": [["Zr", "1a", 0, 0, 0], ["Ti", "2g", 0, 0, 0.3569], ["Ti", "2h", 0.5, 0.5, 0.1977], ["Cu", "1d", 0.5, 0.5, 0.5]], "relaxed_in": "r²SCAN", "starting_structure": "a calculated one from the Alexandria database"}, "values": {"plasma_frequency_eV": 3.28, "rms_fermi_velocity_1e5_m_per_s": 2.94, "resistivity_times_mean_free_path_1e-16_ohm_m2": 14.7, "lowest_plasma_frequency_eV": 3.16, "highest_plasma_frequency_eV": 3.34, "resistivity_times_mean_free_path_along_best_axis_1e-16_ohm_m2": 13.7, "resistivity_times_mean_free_path_along_worst_axis_1e-16_ohm_m2": 17.2}, "ground_state": {"method": "r²SCAN", "program": "dft", "energy_above_hull_meV_per_atom": 57, "magnetic_order": "none"}, "notes_on_the_results": {"notes": ["The plasma frequency is 3.34 eV in the ab plane and 3.16 along c, with a root mean square of 3.28. On their own k-mesh, these sums have 0.82 states per eV and atom at the Fermi level.", "The resistivity times λ is 13.7 × 10⁻¹⁶ Ω m² in the ab plane and 17.2 along c, with a harmonic mean of 14.7."]}, "run_times": {"this_property": ["r²SCAN single point with band energies, 5 runs (6 atoms, 484 k-points): from 11 s (bands at 84 k-points) to 24 s (bands at 320 k-points) on 4 vCPUs, summing to 88 s.", "r²SCAN single point with band energies, 2 runs (6 atoms, 484 k-points): 13 s (bands at 468 k-points) and 14 s (bands at 1,224 k-points) on 16 vCPUs (AMD EPYC).", "BoltzTraP2, band interpolation and Boltzmann transport, 4 runs (6 atoms, 7 bands): from 4 s (84 irreducible k-points) to 13 s (1,224 irreducible k-points) on 4 vCPUs, summing to 27 s.", "Together these used 15 vCPU-minutes."]}}